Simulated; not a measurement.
{"formula": "CaMgTi2O6", "space_group": "R3", "property": "infrared spectrum", "method": {"name": "r²SCAN, from the harmonic vibrations at Γ and the Born charges", "program": "dft", "known_error": "In our tests of r²SCAN on 200 measured infrared and Raman lines of 41 crystals, half of the frequencies were within 1.6% and nine in ten within 7%, soft ones worst, but no intensity was compared with a measurement."}, "notes": ["By symmetry, the optical modes are 9A + 9E, seen in both Raman and infrared spectra.", "Only a few kinds of bond are examined in naming a mode's motion, so it may also stretch others.", "The lines are at their harmonic, transverse frequencies. Stability away from Γ wasn't calculated. Intensities are areas, averaged over directions and for a mole of the formula as it's written. A relative one has the largest as 100. Brackets give the direction of the field that is absorbed. Only the main shares of the kinetic energy are given.", "The remaining notes are on the crystal's structure and ground state.", "In a wide-gap oxide of Ti, V, Nb, Ta, Mo or W, the gap in r²SCAN is typically 0 to 15% below the measured edge of absorption, by our tests."], "caution": "Some of these results are doubtful; see the notes after them.", "values": {"infrared_active_lines": 18, "strongest_line_cm-1": 294, "its_intensity_km_per_mol": 2500, "total_intensity_km_per_mol": 11379, "highest_polar_longitudinal_frequency_cm-1": 786, "lines": [{"frequency_cm-1": 193, "symmetry": "A (∥ c)", "relative_intensity": 5, "raman_active": true, "kinetic_energy": "Ca 50%, Ti 30%"}, {"frequency_cm-1": 239, "symmetry": "E (⊥ c)", "relative_intensity": 11, "raman_active": true, "kinetic_energy": "Ca 47%, O 36%, Ti 16%"}, {"frequency_cm-1": 248, "symmetry": "A (∥ c)", "relative_intensity": 9, "raman_active": true, "kinetic_energy": "Ti 65%, Ca 20%"}, {"frequency_cm-1": 265, "symmetry": "E (⊥ c)", "relative_intensity": 39, "raman_active": true, "kinetic_energy": "O 70%, Ti 16%"}, {"frequency_cm-1": 294, "symmetry": "E (⊥ c)", "relative_intensity": 100, "raman_active": true, "kinetic_energy": "O 58%, Ca 22%, Ti 18%"}, {"frequency_cm-1": 300, "symmetry": "A (∥ c)", "relative_intensity": 23, "raman_active": true, "kinetic_energy": "Mg 68%, O 25%"}, {"frequency_cm-1": 313, "symmetry": "E (⊥ c)", "relative_intensity": 10, "raman_active": true, "kinetic_energy": "Mg 48%, Ti 26%, O 21%"}, {"frequency_cm-1": 342, "symmetry": "E (⊥ c)", "relative_intensity": 20, "raman_active": true, "kinetic_energy": "O 44%, Ti 27%, Mg 25%"}, {"frequency_cm-1": 349, "symmetry": "A (∥ c)", "relative_intensity": 5, "raman_active": true, "kinetic_energy": "O 94%"}, {"frequency_cm-1": 378, "symmetry": "A (∥ c)", "relative_intensity": 4, "raman_active": true, "kinetic_energy": "O 70%"}, {"frequency_cm-1": 426, "symmetry": "E (⊥ c)", "relative_intensity": 71, "raman_active": true, "kinetic_energy": "O 87%"}, {"frequency_cm-1": 466, "symmetry": "A (∥ c)", "relative_intensity": 4, "raman_active": true, "kinetic_energy": "O 93%", "motion": "stretches Ti–O"}, {"frequency_cm-1": 490, "symmetry": "E (⊥ c)", "relative_intensity": 18, "raman_active": true, "kinetic_energy": "O 72%, Ti 23%"}, {"frequency_cm-1": 507, "symmetry": "A (∥ c)", "relative_intensity": 30, "raman_active": true, "kinetic_energy": "O 59%, Ti 38%", "motion": "stretches Ti–O"}, {"frequency_cm-1": 528, "symmetry": "E (⊥ c)", "relative_intensity": 90, "raman_active": true, "kinetic_energy": "O 87%", "motion": "stretches Ti–O"}, {"frequency_cm-1": 623, "symmetry": "E (⊥ c)", "relative_intensity": 5, "raman_active": true, "kinetic_energy": "O 86%", "motion": "stretches Ti–O"}, {"frequency_cm-1": 675, "symmetry": "A (∥ c)", "relative_intensity": 5, "raman_active": true, "kinetic_energy": "O 98%", "motion": "stretches Ti–O"}, {"frequency_cm-1": 747, "symmetry": "A (∥ c)", "relative_intensity": 7, "raman_active": true, "kinetic_energy": "O 95%", "motion": "stretches Ti–O"}]}, "structure": {"cell": {"a": 5.182, "c": 14.279}, "sites": [["Ca", "3a", 0, 0, 0], ["Mg", "3a", 0, 0, 0.2767], ["Ti", "3a", 0, 0, 0.487], ["Ti", "3a", 0, 0, 0.7812], ["O", "9b", 0.0156, 0.4181, 0.0527], ["O", "9b", 0.0248, 0.6805, 0.5417]], "relaxed_in": "r²SCAN", "starting_structure": "a calculated one, made by putting other elements into a structure from the Materials Project or the Crystallography Open Database and relaxing it with the learned potential PET-OMat"}, "ground_state": {"method": "r²SCAN", "program": "dft", "energy_above_hull_meV_per_atom": 33, "magnetic_order": "none"}, "notes_on_the_results": {"notes": ["The second strongest line, at 528 cm⁻¹, is 90% as strong as the strongest, so a small error could make them change places.", "The Born charges, as means over directions and each element's atoms, are 2.64 for Ca, 2.46 for Mg, 4.66 for Ti and −2.40 for O. A line's dipole needn't follow from the mean Born charges, since their principal values run from 2.93 to 5.52 for Ti and from −3.74 to −1.36 for O."]}, "run_times": {"this_property": ["r²SCAN DFPT Γ-point phonons, permittivity and Born charges with their ground state (10 atoms, 98 k-points, further k-points of its own for the field's response): 17 s on 16 vCPUs (AMD EPYC)."]}}